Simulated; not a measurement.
{"material": "amorphous Al₆₈Hf₂₀Nb₁₂ oxide", "nominal_atomic_percent": {"Al": 25.0, "Hf": 7.35, "Nb": 4.41, "O": 63.24}, "how_its_cells_were_made": "The learned potential PET-MAD-S 1.6 cooled 6 melts of about 102 atoms (starting temperature 3000 to 3500 K) at 66 to 78 K/ps, with its pressure corrected to DFT's, to 45% of their starting temperature, and then to 300 K in a few ps. VASP, in r²SCAN+rVV10 without spin, then relaxed each glass's atoms and volume at 0 K. Springs kept the hot anions from pairing. So fast a quench leaves more disorder than a real glass has, and the composition may really crystallise or unmix.", "cell": "Number 3 of 6. One cell's values scatter about the glass's.", "atoms_in_the_cell": {"Al": 25, "Hf": 7, "Nb": 5, "O": 64}, "structure": {"method": "A learned potential's quench, last relaxed in r²SCAN+rVV10 by our DFT code.", "cubic_cell_side_angstrom": 10.379, "positions_angstrom": {"Al": [[8.6, 2.25, 7.91], [1.03, 5.28, 3.59], [9.67, 8.83, 4.7], [4.48, 6.69, 7.44], [7.97, 2.43, 4.41], [2.38, 4.43, 1.35], [10.3, 9.7, 7.8], [10.2, 7.78, 1.93], [10.07, 4.03, 6.3], [3.63, 1.26, 1.09], [0.2, 3.11, 9.48], [0.76, 0.65, 0.17], [7.0, 7.86, 2.61], [1.82, 9.99, 3.08], [4.57, 9.31, 9.24], [6.39, 10.13, 0.61], [0.03, 2.44, 2.45], [1.96, 8.49, 9.75], [2.85, 1.46, 8.48], [7.75, 9.52, 8.2], [0.49, 6.18, 9.8], [4.73, 6.51, 0.06], [8.92, 6.47, 7.61], [4.76, 9.57, 3.23], [7.92, 6.45, 0.43]], "Hf": [[5.77, 1.14, 6.11], [3.14, 9.7, 6.51], [7.64, 2.9, 0.75], [3.63, 6.78, 3.94], [6.39, 8.23, 5.53], [3.24, 4.03, 5.99], [6.69, 4.94, 6.23]], "Nb": [[1.44, 6.97, 6.62], [8.59, 5.03, 3.22], [4.52, 3.87, 9.08], [4.79, 2.81, 3.32], [0.78, 1.33, 5.47]], "O": [[3.04, 5.74, 7.23], [6.24, 6.78, 0.95], [1.37, 8.84, 7.09], [5.27, 5.96, 8.84], [9.98, 10.15, 5.86], [8.75, 3.14, 9.47], [3.17, 8.72, 3.0], [2.89, 9.9, 8.9], [2.07, 5.63, 4.99], [0.98, 3.88, 2.49], [6.88, 9.82, 6.7], [0.93, 7.46, 0.63], [6.48, 1.59, 4.22], [4.36, 0.8, 7.49], [4.33, 0.89, 2.74], [8.32, 4.94, 1.29], [4.71, 0.06, 0.28], [4.32, 4.57, 4.11], [7.36, 4.08, 4.58], [6.16, 3.45, 9.77], [9.4, 2.31, 5.4], [5.16, 4.08, 7.14], [1.41, 1.83, 9.47], [2.49, 5.86, 2.51], [5.43, 7.77, 3.66], [3.05, 3.17, 7.85], [7.5, 1.02, 0.64], [3.83, 2.24, 9.92], [2.95, 7.84, 5.54], [8.91, 0.5, 8.25], [1.47, 7.1, 8.68], [2.22, 0.06, 4.8], [1.75, 0.89, 7.06], [6.26, 9.41, 2.18], [7.4, 6.32, 3.52], [7.41, 6.87, 6.7], [8.49, 7.83, 1.45], [8.71, 2.88, 2.83], [1.42, 3.19, 5.6], [4.24, 2.33, 5.23], [7.17, 2.31, 6.89], [10.1, 1.92, 0.84], [0.47, 9.61, 9.59], [7.94, 8.64, 4.26], [10.37, 7.41, 5.45], [4.92, 9.79, 5.08], [8.43, 4.69, 7.08], [5.2, 6.44, 5.8], [3.73, 7.92, 10.16], [0.2, 5.59, 7.22], [10.28, 2.89, 7.67], [9.94, 4.73, 4.62], [0.65, 1.2, 3.48], [6.11, 3.32, 2.16], [0.26, 9.0, 3.13], [6.51, 9.23, 9.43], [4.59, 8.43, 7.57], [2.04, 0.3, 1.36], [9.07, 8.35, 7.87], [3.33, 2.95, 1.97], [3.75, 5.0, 0.21], [10.13, 6.27, 2.81], [1.02, 4.55, 10.27], [9.07, 6.26, 9.45]]}}, "density": {"method": "The volume that VASP's r²SCAN+rVV10 gave after the learned potential's quench.", "known_error": "It was 4% from the measured density (root mean square) in 45 oxide glasses and dense films.", "g_per_cm3": 5.07}, "thermal_conductivity": {"method": "Calculated by the harmonic theory of Allen and Feldman, in r²SCAN+rVV10 without spin, by our plane-wave PAW DFT code. That relaxed the cell's atoms again at its volume, to 0.003 eV/Å, and found its force constants by perturbation theory, at 500 eV and Γ. They were interpolated to 4×4×4 wavevectors, with the long-ranged forces of the Born charges. A mode's diffusivity sums its couplings to the others by the heat flux, and we gave that sum's delta function a Gaussian's standard deviation of 1.4 meV, which is four spacings of the lower half of the modes. The modes have Bose–Einstein statistics, and the structure is frozen at every temperature. Anharmonicity, the long free paths of sound waves, any electrons' heat and a film's interfaces are left out.", "known_error": "It usually reads low, and it failed its check on films. For about 55 bulk oxide glasses at room temperature, it gave a median 0.8 of the measured value, and 0.65 to 1.1 for eight in ten. About a quarter of those were measured as diffusivities, which we multiplied by our own heat capacities. For 19 oxide and nitride films the median was 0.8 too, but that range was 0.5 to 1.6, and it predicted the changes between one laboratory's films no better than assuming none. In–Zn and In–Ga–Zn oxides read 0.45 to 0.75, and no oxide of Hf or Zr could be checked. Other temperatures are nearly unchecked, and the cold values can be much lower still, as Si₃N₄'s was at 100 K.", "cautions": ["Some of these results are doubtful; see the notes after them."], "at_300_k_w_per_m_k": 1.13, "along_x_y_and_z_at_300_k_w_per_m_k": [1.16, 1.16, 1.06], "by_temperature_w_per_m_k": {"100 K": 0.435, "150 K": 0.681, "200 K": 0.875, "250 K": 1.02, "300 K": 1.13, "400 K": 1.27, "500 K": 1.35, "600 K": 1.39}, "notes_on_the_results": {"cautions": ["In this cell, some interpolated modes away from Γ are imaginary, and are left out."]}}, "dielectric_response": {"method": "Perturbation theory in r²SCAN+rVV10 by our DFT code, on a shifted 2×2×2 mesh, with the ions' part from the harmonic modes at Γ. One soft mode can dominate that part in a cell.", "known_error": "These weren't themselves checked against measurements. In 356 oxide cells both constants were a median 2% above those of a method in VASP, whose static constant erred by about 25% against measured oxides. That one was 1.6 to 1.8 times too high for five of nine films with much La or Zr, and only 0.4 to 0.6 of the four highest measured constants, those of Nb₂O₅, SrTa₂O₆, LaLuO₃ and a bismuth borate.", "electronic_dielectric_constant": 3.6, "static_dielectric_constant": 13.0, "mean_born_charges_e": {"Al": 2.97, "Hf": 4.75, "Nb": 5.36, "O": -2.1}}, "run_times": ["r²SCAN+rVV10 relaxation, perturbation theory with a field and Allen–Feldman sums in our DFT code (101 atoms): 448 s on 16 vCPUs (AMD EPYC)."]}